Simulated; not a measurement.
{"formula": "Fe2OF3", "space_group": "Amm2", "property": "relaxed structure and formation energy", "method": {"name": "r²SCAN+U (U = 2.5 eV on Fe)", "program": "dft", "known_error": "On oxides and halides with a U in our tests, it missed measured formation enthalpies by 0.03 eV per atom and volumes by 1% on average. Its competing phases and elements may have used one too. Put on one zero, their energies agreed within 0.13 meV per atom in nine of ten, but about one magnetic run in fifty ended in another state."}, "notes": ["A learned potential took the relaxation's first steps, and DFT finished it. No distortion of lower symmetry was looked for, except any that an order of spins or orbitals brings, so the crystal may be unstable against one.", "The hull is built from a list of measured and predicted phases of these elements, in the same method. Most of those were relaxed by a learned potential and then loosely by DFT, which in a few left the potential's cell as it was.", "The energies of the metals with a U, and of O₂, F₂ and Cl₂, each have a shift that is fitted to measured formation enthalpies.", "In our tests on fluorides of Cr and Co, the method favoured the metal's higher valence by about 0.2 eV per metal atom, which bears on the energy above the hull.", "A label such as Fe1 counts that element's sites, in the structure's order.", "The formation energy is relative to Fe's fitted energy, O₂'s fitted energy and F₂'s fitted energy.", "The relaxed crystal is itself among the listed phases, one from the Materials Project.", "In our tests on five chlorides and bromides, the gap in r²SCAN with a U was up to 1.5 eV too narrow. We have tested no fluoride, whose gap may be several eV too narrow.", "r²SCAN+U can choose the wrong magnetic order, or give one to a crystal that really has none."], "caution": "Some of these results are doubtful; see the notes after them.", "structure": {"cell": {"a": 3.099, "b": 6.84, "c": 6.568}, "sites": [["Fe", "2a", 0, 0, 0], ["Fe", "2b", 0.5, 0, 0.4594], ["O", "2a", 0, 0, 0.2927], ["F", "2a", 0, 0, 0.6869], ["F", "4e", 0.5, 0.2115, 0.9887]], "relaxed_in": "r²SCAN+U (U = 2.5 eV on Fe)", "before_relaxation": {"source": "a calculated one from the Alexandria database", "space_group": "Amm2", "cell": {"a": 3.135, "b": 6.928, "c": 6.724}, "sites": [["Fe", "2a", 0, 0, 0], ["Fe", "2b", 0.5, 0, 0.463], ["O", "2a", 0, 0, 0.2995], ["F", "2a", 0, 0, 0.6865], ["F", "4e", 0.5, 0.2102, 0.9914]]}}, "values": {"formation_energy_eV_per_atom": -2.299, "energy_above_hull_meV_per_atom": 29, "band_gap_eV": 0.81, "gap_is_direct": false, "least_direct_gap_eV": 2.29, "density_g_per_cm3": 4.4, "volume_Å3_per_atom": 11.6, "magnetic_order": "ferrimagnetic", "kind_of_order_is_decided_in_this_method": true, "net_moment_μB_per_formula_unit": 1.0, "dimensions_of_bonding": 3, "is_polar": true, "nearest_neighbours_Å": {"Fe–O": 1.9, "Fe–F": 1.98}, "neighbours": {"Fe1": "1 O at 1.92 Å and 5 F (1 at 2.06 and 4 at 2.12 Å) [FeOF₅ octahedron, angles 86 to 94°]", "Fe2": "2 O at 1.90 Å and 4 F (2 at 1.98 and 2 at 2.15 Å) [FeO₂F₄ octahedron, uneven bonds, angles 79 to 110°]", "O": "3 Fe (2 at 1.90 and 1 at 1.92 Å)", "F1": "3 Fe (1 at 2.06 and 2 at 2.15 Å)", "F2": "3 Fe (1 at 1.98 and 2 at 2.12 Å)"}, "shortest_distances_of_other_pairs_Å": {"Fe–Fe": 3.1}, "lowest_mixture_of_other_formulas": [{"formula": "FeF2", "space_group": "P4_2/mnm", "share_of_atoms": 0.5, "formation_energy_eV_per_atom": -2.537, "structure_is_from": "the Materials Project"}, {"formula": "Fe2O3", "space_group": "R-3c", "share_of_atoms": 0.278, "formation_energy_eV_per_atom": -1.703, "structure_is_from": "the Materials Project"}, {"formula": "FeF3", "space_group": "R-3c", "share_of_atoms": 0.222, "formation_energy_eV_per_atom": -2.638, "structure_is_from": "the Materials Project"}], "energy_above_that_mixture_meV_per_atom": 29}, "notes_on_the_results": {"notes": ["Through its 1 O and 5 F, Fe1 shares edges with 2 Fe, and corners with 8 Fe (Fe–O/F–Fe 125 to 134°). Through its 2 O and 4 F, Fe2 shares edges with 2 Fe, and corners with 8 Fe (Fe–O/F–Fe 125 to 134°).", "Another structure of this formula, one from the Materials Project in space group Pmn2_1, lies 3 meV per atom above the crystal, which counts as a tie, and has nearly the same volume.", "In rougher runs, whose k-points may differ, another magnetic order lies only 2.9 meV per Fe above the one that is given, and has a gap in r²SCAN+U that is about 0.5 eV wider.", "Occupations of the d shells' natural orbitals, out of 1 for each spin, with U = 2.5 eV on Fe: Fe1, majority 1.00 × 2, 0.99 × 2, 0.98 and minority 1.00, 0.12, 0.06, 0.04 × 2; Fe2, majority 1.00 × 3, 0.99 × 2 and minority 0.24, 0.21, 0.12, 0.09 × 2.", "The electrons with a U may settle in several states, and this is the lowest that a search found in this cell.", "The band gap runs from the top of the valence bands at the zone-boundary point k = (0.5, 1, 0) in the majority spin to the bottom of the conduction bands at the zone-boundary point k = (0.5, 1, 0) in the other. The least direct gap within one spin lies at the zone-boundary point k = (0.5, 0.5, 0.5). Here k is in the reciprocal axes of the conventional cell."]}, "run_times": {"relaxation_and_ground_state": ["The learned potential PET-OMat, first guess at the structure, which DFT may not use (6 atoms): 6 s on 4 vCPUs (Intel Xeon).", "r²SCAN+U single point, 22 runs: from 7 s (6 atoms, 64 k-points, spin-polarised, light settings) to 24 s (6 atoms, 512 k-points, spin-polarised) on 4 vCPUs (AMD EPYC), summing to 5.6 min.", "r²SCAN+U single point, 10 runs (spin-polarised): from 12 s (12 atoms, 126 k-points, light settings) to 50 s (24 atoms, 128 k-points) on 16 vCPUs (AMD EPYC), summing to 4.5 min.", "r²SCAN+U search for the lowest filling of the orbitals, 2 runs (6 atoms, 45 k-points, spin-polarised, light settings): 5 to 17 s each on 4 vCPUs (AMD EPYC).", "r²SCAN+U relaxation, 2 runs (6 atoms, 252 k-points, spin-polarised, 6 steps): 23 to 29 s each on 4 vCPUs (AMD EPYC).", "r²SCAN+U relaxation, 3 runs (spin-polarised): from 13 s (12 atoms, 4×4×4 k-mesh, 7 steps) to 31 s (24 atoms, 36 k-points, 7 steps) on 16 vCPUs (AMD EPYC), summing to 66 s.", "r²SCAN+U single point with band energies (6 atoms, 512 k-points, bands at 274 k-points, spin-polarised): 14 s on 16 vCPUs (AMD EPYC).", "r²SCAN+U single point with band energies (6 atoms, 512 k-points, bands at 47 k-points, spin-polarised): 22 s on 4 vCPUs (AMD EPYC).", "Together these used 2.0 vCPU-hours."]}}